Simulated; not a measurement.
{"formula": "Cm4Po3S4", "space_group": "C2/m", "property": "band gap", "method": {"name": "HSE06, without phonons or spin–orbit coupling", "program": "dft", "known_error": "We have no test on such magnets, and in our tests on four magnetic dioxides of actinides HSE06 missed the measured gap by 0.3 eV on average."}, "notes": ["Spin–orbit coupling, which is left out, may narrow this gap.", "In our tests on 27 insulators with polonium, it took 0.7 eV off the gap in the median, and up to 1.5.", "HSE06 with spin–orbit coupling isn't set up here for magnets.", "Coordinates of k are in the reciprocal axes of the conventional cell.", "The remaining notes are on the crystal's structure and ground state.", "Nearly all the compounds of Cm and Po from which the hull is built are copies of like elements' compounds, so a missing competing phase is likelier than usual.", "The ground state's two gaps alone don't show whether spin–orbit coupling has inverted the bands.", "r²SCAN+rVV10 can choose the wrong magnetic order, or give one to a crystal that really has none."], "structure": {"cell": {"a": 6.842, "b": 14.326, "c": 6.819, "beta": 101.48}, "sites": [["Cm", "8j", 0.2375, 0.3391, 0.7437], ["Po", "2a", 0, 0, 0], ["Po", "4i", 0.3587, 0, 0.6431], ["S", "4g", 0, 0.2768, 0], ["S", "4h", 0, 0.2149, 0.5]], "relaxed_in": "r²SCAN+rVV10", "starting_structure": "a guess, made by putting other elements into another crystal's structure, with its cell estimated from like compounds, by learned potentials and a fit to DFT's volumes"}, "values": {"band_gap_eV": 1.7, "gap_type": "direct", "valence_top_at": "zone-boundary point k = (0, 0, 0.5)", "conduction_bottom_at": "zone-boundary point k = (0, 0, 0.5)", "least_direct_gap_eV": 1.7, "band_gap_with_spin_orbit_eV": null}, "ground_state": {"method": "r²SCAN+rVV10", "program": "dft", "energy_above_hull_meV_per_atom": 3, "band_gap_eV": 1.4, "band_gap_with_spin_orbit_eV": 1.12, "magnetic_order": "antiferromagnetic"}, "run_times": {"this_property": ["HSE06 single point with band energies (11 atoms, 3×3×3 k-mesh, bands at 10 k-points, spin-polarised): 8.1 min on 16 vCPUs (Intel Xeon).", "PBEsol+U single point (11 atoms, 12 k-points, spin-polarised): 24 s on 4 vCPUs (Intel Xeon).", "HSE06 single point (11 atoms, 3×3×3 k-mesh, spin-polarised): 3.4 min on 16 vCPUs (Intel Xeon).", "Together these used 3.1 vCPU-hours."]}}